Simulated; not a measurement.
{"formula": "Nb2WRh", "space_group": "P4/mmm", "property": "relaxed structure and formation energy", "method": {"name": "r²SCAN", "program": "our DFT code", "known_error": "On alloys and other crystals with few anions or none in our tests, it missed measured formation enthalpies by 0.05 eV per atom and volumes by 1.5% on average. Its competing phases and elements may have used any of our builds. Put on one zero, their energies agreed within 0.13 meV per atom in nine of ten, but about one magnetic run in fifty ended in another state."}, "notes": ["A learned potential took the relaxation's first steps, and DFT finished it. No distortion of lower symmetry was looked for, except any that an order of spins or orbitals brings, so the crystal may be unstable against one.", "The values with spin–orbit coupling rest on a further run, with no atom moved. All the others leave it out. In our tests on six compounds, our DFT code and VASP differed by 0.01 eV per atom on average in the coupling's effect on the formation energy.", "The hull is built from a list of measured and predicted phases of these elements, in the same method. Most of those were relaxed by a learned potential and then loosely by DFT, which in a few left the potential's cell as it was.", "In our tests the cohesive energies of 22 transition metals missed by 0.4 eV per atom on average, and a compound carries its elements' errors in proportion.", "The states at the Fermi level are averaged over about 0.1 eV.", "The formation energy is relative to bcc Nb, bcc W and fcc Rh.", "Our list of phases has no other structure of this formula, so none was compared."], "structure": {"cell": {"a": 3.223, "c": 6.323}, "sites": [["Nb", "2g", 0, 0, 0.246], ["W", "1c", 0.5, 0.5, 0], ["Rh", "1d", 0.5, 0.5, 0.5]], "relaxed_in": "r²SCAN", "before_relaxation": {"source": "a calculated one from the Alexandria database", "space_group": "P4/mmm", "cell": {"a": 3.244, "c": 6.371}, "sites": [["Nb", "2g", 0, 0, 0.2452], ["W", "1c", 0.5, 0.5, 0], ["Rh", "1d", 0.5, 0.5, 0.5]]}}, "values": {"formation_energy_eV_per_atom": -0.217, "energy_above_hull_meV_per_atom": 62, "cohesive_energy_eV_per_atom": 6.79, "band_gap_eV": 0.0, "states_at_fermi_level_per_eV_per_atom": 0.82, "unenhanced_sommerfeld_coefficient_mJ_per_K2_per_mol_of_atoms": 1.92, "density_g_per_cm3": 11.95, "volume_Å3_per_atom": 16.41, "magnetic_order": "none", "formation_energy_with_spin_orbit_eV_per_atom": -0.207, "band_gap_with_spin_orbit_eV": 0.0, "states_at_fermi_level_with_spin_orbit_per_eV_per_atom": 0.84, "dimensions_of_bonding": 3, "is_polar": false, "nearest_neighbours_Å": {"Nb–W": 2.76, "Nb–Rh": 2.79}, "neighbours": {"Nb": "4 W at 2.76 Å, 4 Rh at 2.79 Å and 6 Nb (1 at 3.11, 1 at 3.21 and 4 at 3.22 Å)", "W": "8 Nb at 2.76 Å, 2 Rh at 3.16 Å and 4 W at 3.22 Å", "Rh": "8 Nb at 2.79 Å, 2 W at 3.16 Å and 4 Rh at 3.22 Å"}, "lowest_mixture_of_other_formulas": [{"formula": "Nb2Rh", "space_group": "P4_2/mnm", "share_of_atoms": 0.66, "formation_energy_eV_per_atom": -0.365, "structure_is_from": "Alexandria"}, {"formula": "NbW5", "space_group": "Cmmm", "share_of_atoms": 0.3, "formation_energy_eV_per_atom": -0.05, "structure_is_from": "Alexandria"}, {"formula": "NbRh3", "space_group": "P6_3/mmc", "share_of_atoms": 0.04, "formation_energy_eV_per_atom": -0.582, "structure_is_from": "the Materials Project"}], "energy_above_that_mixture_meV_per_atom": 62}, "notes_on_the_results": {"notes": ["No lower state came from starting with parallel or opposed spins."]}, "run_times": {"relaxation_and_ground_state": ["The learned potential PET-MAD, first guess at the structure, which DFT may not use (4 atoms): 12 s on 4 vCPUs (AMD EPYC).", "Our DFT code, r²SCAN single point, 10 runs: from 6 s (4 atoms, 128 k-points, spin-polarised) to 18 s (8 atoms, 256 k-points, spin-polarised, light settings) on 4 vCPUs (AMD EPYC), summing to 1.7 min.", "Our DFT code, r²SCAN relaxation (4 atoms, 512 k-points, 5 steps): 9 s on 4 vCPUs (AMD EPYC).", "Our DFT code, r²SCAN relaxation (4 atoms, 3,150 k-points, 5 steps): 11 s on 16 vCPUs (AMD EPYC).", "Our DFT code, r²SCAN single point with band energies (4 atoms, 648 k-points, bands at 288 k-points): 10 s on 4 vCPUs (AMD EPYC).", "Our DFT code, r²SCAN single point with density of states (4 atoms, 2,250 k-points): 12 s on 4 vCPUs (AMD EPYC).", "Our DFT code, r²SCAN+SOC single point with density of states (4 atoms, 2,250 k-points): 15 s on 16 vCPUs (AMD EPYC).", "Together these used 17 vCPU-minutes."]}}